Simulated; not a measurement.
{"material": "amorphous SiO₂/largely crystalline HfO₂ with an oxide layer of 50% Al and 50% Bi", "family": "dipole layers between amorphous silica and largely crystalline hafnia", "design": {"dopant": "Bi", "codopant": "Al", "share": 50}, "added_cations_1e14_per_cm2": {"Al": 3.63, "Bi": 3.63}, "method": "Learned potentials made this structure. NEP89 quenched the two films, and PET-MAD relaxed them, and then, with every mass set to 25 u, melted the middle of the stack at 5000 K, held it at 3200 K for 4.5 ps, cooled it to 1400 K in 9 ps and then to 100 K, and relaxed it. r²SCAN at 500 eV (PAW, Γ point, dipole correction) then relaxed it for up to 12 steps, towards 0.12 eV/Å. Atoms tagged 0 stayed where the potentials put them, and those tagged 2 moved as one body. The undoped stacks' and crystalline oxides' values were calculated beforehand in the DFT code, with the same PAW files. A threshold shift is the vacuum step of a blank, which is the same stack with a layer of HfO₂, less this stack's.", "check_against_measurements": "This method missed its check: for six elements, differences between mean shifts were 0.32 V off, where 0.25 was allowed and predicting no change gives 0.44. That supports a large change's direction, and not its size. The other quantities are unchecked. Measured with Al alone, in other stacks: +40 mV for each 10¹⁴/cm² (Suarez-Segovia et al., IEEE Electron Device Letters), and +0.12 V for 0.56 nm of its oxide (Zheng et al., IEEE Transactions on Electron Devices, 2022). No measured shift was compared for Bi.", "limits": "There is no silicon channel, gate metal or fixed charge, and the layer was put at the interface by hand. The potentials have no explicit long-range electrostatics. PET-MAD's energies favour large dipoles more than r²SCAN's do, so it probably exaggerates differences between layers. The slab's free faces can set its gap. The melt's height is fixed by an assumed volume for each oxide, which the added thickness mostly repeats.", "note": "This is one small glass. Its step scatters from glass to glass by 0.6 to 1.2 V, depending on the layer, so only the mean of many is a prediction. A state's shares are as the DFT code divides it among the atoms, and another division would give other shares.", "zero_of_the_shifts": "The blank only adds HfO₂ to HfO₂, which should shift nothing, yet its vacuum step lies 0.26 ± 0.05 V from that of the stack with no layer, for an unknown cause. So the zero of these shifts is unsure by about that much, and those from the blank were mostly more negative than the measured ones.", "threshold_shift_of_all_cells_V": {"mean": -0.333, "standard_error": 0.073, "cells": 126, "mean_from_the_stack_with_no_layer": -0.07}, "r2SCAN": {"vacuum_step_hafnia_less_silica_eV": -1.483, "slab_gap_eV": 3.875, "highest_filled_state_shares": {"Si": 0.01, "O": 0.94, "Hf": 0.01, "Al": 0.0, "Bi": 0.03}, "lowest_empty_state_shares": {"Si": 0.01, "O": 0.46, "Hf": 0.09, "Al": 0.01, "Bi": 0.44}, "threshold_shift_V": -0.609, "largest_force_left_eV_per_angstrom": 0.057, "dopants": {"Al": {"effective_coordination_number": 4.7, "oxygen_bond_angstrom": 1.856, "share_of_its_oxygens_on_Si": 0.11, "share_of_its_oxygens_on_Hf": 0.89}, "Bi": {"effective_coordination_number": 3.5, "oxygen_bond_angstrom": 2.177, "share_of_its_oxygens_on_Si": 0.23, "share_of_its_oxygens_on_Hf": 0.69}}, "Si_O_Si_bridges": 44, "oxygens_on_one_Si": 8, "O_O_bonds": 0}, "structure_from_the_learned_potentials": {"cell_angstrom": [10.5, 10.5, 29.0], "elements": "Si O Si Si Si O O O O Si O O Si O O O O O Si O O Si O O Si Si O Si O Si O O O O Si O O Si O Si O O O Si Si O Si Si Si O Si O O O Si O O O O O O O O Si O O O O O Si O O O Hf Hf Hf Hf Hf Hf O Hf O Hf O O O O O Hf Hf O O O O Hf O O O Hf O O O O O Hf O O O O Hf Hf Hf Hf O O O O O O O O Hf O Hf O O O Hf O O O O Hf O O O O Hf O Hf O O Hf O O O O O Al Al O Bi O O O Bi Bi Al O O O Bi O Al", "tags": "11110110001110111110001100100110001001000111100100111100011001000011011112122121111121212221122221111212121121221211221111211221112211222222122211111111111111111111", "positions_angstrom": [[8.855, 8.699, 11.816], [9.372, 10.257, 11.918], [6.126, 7.738, 12.764], [2.461, 7.559, 9.476], [8.864, 7.868, 6.342], [10.181, 2.226, 11.81], [1.841, 6.778, 10.76], [5.533, 2.681, 6.68], [7.373, 4.471, 6.04], [2.384, 2.802, 8.895], [8.326, 9.983, 15.875], [9.289, 4.129, 10.312], [5.151, 5.055, 11.78], [10.433, 10.126, 8.57], [5.223, 10.325, 10.487], [8.769, 1.229, 9.783], [8.779, 8.259, 10.245], [3.257, 1.67, 9.67], [7.646, 7.549, 9.326], [9.747, 3.645, 5.391], [7.304, 3.575, 8.484], [9.928, 2.061, 5.771], [6.18, 6.164, 12.373], [9.74, 7.758, 12.74], [4.35, 5.27, 8.8], [6.373, 3.944, 7.19], [3.309, 8.862, 9.939], [0.784, 9.171, 7.558], [3.167, 4.187, 8.68], [2.034, 5.797, 12.078], [1.016, 4.539, 11.827], [6.188, 0.344, 5.661], [8.029, 0.079, 7.506], [1.421, 7.861, 8.244], [0.151, 3.526, 10.936], [2.064, 2.247, 7.432], [4.922, 0.519, 8.014], [6.026, 2.162, 12.047], [10.311, 8.581, 6.421], [8.949, 4.845, 6.172], [3.718, 6.763, 8.879], [1.959, 3.997, 20.028], [9.683, 0.764, 17.896], [8.462, 4.612, 9.023], [4.764, 1.066, 9.583], [1.906, 10.106, 6.875], [2.13, 1.106, 6.299], [8.941, 1.228, 11.398], [5.07, 1.144, 6.513], [5.334, 5.141, 7.531], [4.87, 8.773, 10.456], [4.777, 8.231, 11.986], [5.616, 2.161, 10.445], [7.708, 5.948, 9.513], [7.746, 10.481, 5.9], [3.649, 1.097, 5.715], [9.071, 6.394, 5.667], [5.172, 5.023, 10.167], [5.27, 2.38, 16.127], [9.815, 1.931, 7.4], [0.899, 1.515, 5.3], [7.603, 1.767, 12.101], [9.45, 4.824, 7.729], [9.256, 0.728, 8.339], [8.181, 7.773, 7.827], [7.981, 8.925, 5.461], [3.588, 5.286, 12.19], [5.749, 3.713, 12.442], [8.751, 1.072, 5.183], [9.551, 0.47, 16.257], [6.104, 8.037, 9.634], [1.027, 3.012, 9.696], [1.763, 1.146, 19.993], [6.994, 9.16, 23.387], [5.294, 7.288, 18.543], [8.744, 6.576, 22.288], [5.242, 1.324, 22.286], [0.067, 3.59, 16.18], [5.242, 6.573, 22.29], [6.996, 6.0, 18.226], [7.214, 4.812, 19.804], [6.789, 0.648, 18.058], [6.756, 8.73, 16.036], [9.805, 5.183, 15.146], [1.741, 10.454, 23.757], [0.187, 3.047, 18.402], [10.497, 5.167, 21.809], [1.746, 6.424, 20.169], [10.494, 9.162, 23.388], [1.742, 6.574, 22.293], [10.49, 10.416, 21.804], [1.695, 9.113, 19.858], [0.469, 10.363, 15.651], [3.491, 10.411, 21.802], [10.494, 3.91, 23.39], [6.994, 2.437, 21.998], [1.741, 2.76, 23.814], [5.217, 5.899, 20.15], [8.825, 7.499, 18.444], [1.295, 2.834, 14.77], [8.739, 6.303, 20.147], [8.744, 8.011, 23.815], [8.747, 1.128, 20.124], [5.242, 10.452, 23.759], [6.904, 10.107, 19.673], [10.494, 7.692, 21.998], [3.167, 0.582, 15.158], [8.959, 3.786, 20.069], [8.741, 10.453, 23.763], [3.437, 10.176, 19.692], [8.744, 1.324, 22.288], [3.494, 9.16, 23.386], [10.358, 10.198, 19.6], [1.743, 8.014, 23.817], [1.999, 4.018, 17.006], [1.863, 7.035, 16.362], [6.995, 10.41, 21.802], [3.492, 7.686, 22.001], [3.283, 8.944, 17.851], [0.002, 6.177, 18.222], [3.46, 6.158, 18.336], [5.436, 2.092, 18.085], [10.493, 2.444, 21.995], [2.232, 2.667, 18.596], [8.368, 7.239, 16.38], [6.994, 7.687, 21.999], [8.74, 5.202, 23.76], [1.654, 7.556, 18.426], [5.102, 8.911, 19.824], [8.724, 9.035, 19.891], [5.243, 2.76, 23.812], [3.489, 5.159, 21.806], [0.133, 4.867, 19.732], [5.26, 10.142, 15.92], [6.991, 5.161, 21.804], [3.492, 2.437, 21.999], [5.241, 5.202, 23.762], [3.492, 3.909, 23.39], [8.745, 2.761, 23.816], [1.74, 1.326, 22.284], [3.502, 0.98, 17.95], [5.243, 8.011, 23.813], [6.993, 3.908, 23.388], [1.743, 5.203, 23.769], [7.288, 8.699, 12.2], [1.722, 6.42, 13.529], [5.279, 1.318, 13.22], [6.974, 3.083, 18.86], [8.855, 2.465, 18.786], [4.912, 1.165, 14.913], [9.451, 1.966, 15.652], [3.321, 5.598, 16.191], [5.253, 7.272, 16.6], [10.459, 8.703, 18.093], [5.171, 1.001, 20.11], [1.349, 0.958, 14.052], [0.114, 7.227, 14.674], [3.616, 10.181, 16.636], [4.114, 3.54, 18.919], [8.756, 3.954, 17.28], [6.248, 7.893, 14.332], [7.7, 5.23, 16.017], [6.972, 8.555, 18.171], [3.486, 5.055, 19.9]]}, "structure_after_r2SCAN": {"cell_angstrom": [10.5, 10.5, 29.0], "elements": "Si O Si Si Si O O O O Si O O Si O O O O O Si O O Si O O Si Si O Si O Si O O O O Si O O Si O Si O O O Si Si O Si Si Si O Si O O O Si O O O O O O O O Si O O O O O Si O O O Hf Hf Hf Hf Hf Hf O Hf O Hf O O O O O Hf Hf O O O O Hf O O O Hf O O O O O Hf O O O O Hf Hf Hf Hf O O O O O O O O Hf O Hf O O O Hf O O O O Hf O O O O Hf O Hf O O Hf O O O O O Al Al O Bi O O O Bi Bi Al O O O Bi O Al", "tags": "11110110001110111110001100100110001001000111100100111100011001000011011112122121111121212221122221111212121121221211221111211221112211222222122211111111111111111111", "positions_angstrom": [[8.809, 8.749, 11.756], [9.312, 10.305, 11.921], [6.072, 7.746, 12.679], [2.465, 7.573, 9.461], [8.864, 7.868, 6.342], [10.143, 2.261, 11.793], [1.847, 6.826, 10.763], [5.533, 2.681, 6.68], [7.373, 4.471, 6.04], [2.384, 2.802, 8.895], [8.099, 10.081, 15.606], [9.281, 4.154, 10.299], [5.119, 5.074, 11.763], [10.433, 10.126, 8.57], [5.221, 10.344, 10.478], [8.751, 1.25, 9.767], [8.712, 8.362, 10.184], [3.248, 1.668, 9.678], [7.615, 7.568, 9.302], [9.747, 3.645, 5.391], [7.304, 3.575, 8.484], [9.928, 2.061, 5.771], [6.18, 6.173, 12.31], [9.735, 7.758, 12.57], [4.35, 5.27, 8.8], [6.373, 3.944, 7.19], [3.295, 8.907, 9.859], [0.784, 9.171, 7.558], [3.167, 4.187, 8.68], [2.007, 5.838, 12.072], [1.009, 4.574, 11.79], [6.188, 0.344, 5.661], [8.029, 0.079, 7.506], [1.421, 7.861, 8.244], [0.139, 3.554, 10.917], [2.064, 2.247, 7.432], [4.922, 0.519, 8.014], [5.984, 2.194, 11.976], [10.311, 8.581, 6.421], [8.949, 4.845, 6.172], [3.718, 6.763, 8.879], [1.726, 4.096, 19.769], [9.394, 0.863, 17.637], [8.449, 4.632, 9.016], [4.757, 1.077, 9.565], [1.906, 10.106, 6.875], [2.13, 1.106, 6.299], [8.895, 1.272, 11.378], [5.07, 1.144, 6.513], [5.334, 5.141, 7.531], [4.848, 8.799, 10.38], [4.729, 8.209, 11.886], [5.623, 2.197, 10.368], [7.701, 5.97, 9.518], [7.746, 10.481, 5.9], [3.649, 1.097, 5.715], [9.071, 6.394, 5.667], [5.165, 5.017, 10.159], [5.055, 2.485, 15.906], [9.815, 1.931, 7.4], [0.899, 1.515, 5.3], [7.562, 1.822, 12.073], [9.45, 4.824, 7.729], [9.256, 0.728, 8.339], [8.181, 7.773, 7.827], [7.981, 8.925, 5.461], [3.564, 5.324, 12.191], [5.698, 3.729, 12.422], [8.751, 1.072, 5.183], [9.319, 0.572, 15.997], [6.072, 8.056, 9.566], [1.028, 3.008, 9.701], [1.518, 1.253, 19.738], [6.741, 9.256, 23.134], [5.046, 7.366, 18.328], [8.491, 6.672, 22.035], [4.989, 1.421, 22.032], [-0.135, 3.672, 15.923], [4.989, 6.67, 22.036], [6.713, 6.025, 17.94], [6.968, 4.888, 19.553], [6.506, 0.681, 17.798], [6.54, 8.858, 15.877], [9.607, 5.281, 14.929], [1.488, 10.551, 23.503], [-0.026, 3.119, 18.142], [10.244, 5.264, 21.556], [1.474, 6.517, 19.935], [10.24, 9.259, 23.134], [1.489, 6.671, 22.039], [10.237, 10.513, 21.55], [1.449, 9.212, 19.639], [0.249, 10.449, 15.448], [3.238, 10.508, 21.548], [10.24, 4.007, 23.136], [6.741, 2.534, 21.744], [1.488, 2.857, 23.56], [4.976, 5.984, 19.916], [8.613, 7.595, 18.215], [1.104, 2.891, 14.547], [8.462, 6.39, 19.89], [8.491, 8.108, 23.562], [8.5, 1.232, 19.866], [4.989, 10.549, 23.505], [6.656, 10.185, 19.439], [10.241, 7.789, 21.744], [2.957, 0.678, 14.938], [8.723, 3.88, 19.797], [8.488, 10.55, 23.509], [3.18, 10.279, 19.449], [8.491, 1.421, 22.034], [3.24, 9.257, 23.133], [10.113, 10.311, 19.351], [1.49, 8.111, 23.563], [1.779, 4.144, 16.759], [1.669, 7.174, 16.168], [6.742, 10.507, 21.549], [3.239, 7.783, 21.747], [3.022, 9.06, 17.634], [-0.234, 6.265, 17.98], [3.209, 6.25, 18.128], [5.202, 2.173, 17.86], [10.239, 2.541, 21.742], [2.009, 2.775, 18.334], [8.15, 7.325, 16.178], [6.741, 7.784, 21.745], [8.487, 5.299, 23.506], [1.418, 7.656, 18.213], [4.844, 9.002, 19.589], [8.491, 9.137, 19.654], [4.99, 2.857, 23.559], [3.236, 5.256, 21.553], [-0.101, 4.946, 19.483], [5.026, 10.222, 15.712], [6.737, 5.258, 21.551], [3.239, 2.534, 21.745], [4.988, 5.298, 23.508], [3.238, 4.005, 23.136], [8.491, 2.858, 23.562], [1.487, 1.423, 22.031], [3.263, 1.083, 17.703], [4.99, 8.108, 23.559], [6.74, 4.005, 23.134], [1.49, 5.3, 23.515], [7.251, 8.714, 12.178], [1.659, 6.457, 13.52], [5.168, 1.32, 13.062], [6.748, 3.15, 18.615], [8.627, 2.568, 18.503], [4.704, 1.243, 14.724], [9.237, 2.053, 15.363], [3.131, 5.744, 15.936], [4.933, 7.403, 16.399], [10.224, 8.806, 17.86], [4.924, 1.099, 19.86], [1.147, 1.008, 13.83], [-0.056, 7.305, 14.566], [3.378, 10.269, 16.409], [3.894, 3.635, 18.698], [8.53, 3.996, 17.017], [6.098, 7.881, 14.244], [7.472, 5.307, 15.787], [6.737, 8.604, 17.977], [3.254, 5.13, 19.656]]}, "run_times": ["melt and quench of 2 cells with the learned potential PET-MAD, 64 runs (164 atoms): 3,528 to 5,524 s each on 4 vCPUs (AMD EPYC).", "r²SCAN relaxation, 128 runs (164 atoms): 132 to 892 s each on 16 vCPUs (AMD EPYC, Intel Xeon).", "HSE06 single point, 4 runs (164 atoms): 434 to 742 s each on 16 vCPUs (AMD EPYC, Intel Xeon)."]}